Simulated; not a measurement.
{"formula": "CsKReF6", "space_group": "P-31c", "property": "orbital make-up of the electronic states", "method": {"name": "r²SCAN, with Löwdin's projections of the states", "program": "our DFT code", "known_error": "In our tests on 61 crystals, our DFT code and VASP agreed within 0.05 eV on a centre and 1 point on a share nine times in ten, but another choice of orbitals often changes a share by 10 to 60% of itself, and typically moves a centre by 0.1 eV, or by 0.3 for an early metal's d and 0.7 for a metal's p."}, "notes": ["Our DFT code projects the states on free atoms' orbitals, made orthogonal by Löwdin's method, and our own script averages over energy, so counts and shares are approximate.", "A shell's centre is the mean energy of the middle 80% of its filled states, over all its element's atoms, and its marks are the means around their 10% and 90% points. Its count includes its share of the bonds, so a formally empty shell has one too.", "What a shell has below the lowest energy that is counted, as in the 2s bands of N, O and F, is left out, so its count can be short.", "Energies are from the valence-band top, and states are counted down to −12 eV, or −17 for Cs 5p and K 3p. A shell may have gaps between its marks, so its centre is a mean and needn't be a level. Weight in a distant band can pull a mark far out, and the centre too.", "The shares of the highest filled and the lowest empty state are means over any states that are degenerate with them. Those within 0.3 eV can differ, since a flatter band nearby can outweigh that state.", "The rest of the states lies in shells that aren't named, such as most elements' outer s, or in no orbital, as between the atoms. Most metals' empty p shells aren't projected on, so their neighbours' counts and shares take in part of that weight.", "The empty d shell of Cs isn't projected on, so the other atoms' shares take in part of that weight.", "These states are calculated without spin–orbit coupling, which would split Cs 5p and Re 5d.", "The remaining notes are on the crystal's structure and ground state.", "With spin–orbit coupling a gap in r²SCAN is usually too narrow, so it needn't be nearer the real one than the gap without.", "The magnetic orders were compared without spin–orbit coupling, which is strong on Re, and can change which is lowest.", "r²SCAN can choose the wrong magnetic order, or give one to a crystal that really has none."], "caution": "The crystal's structure or ground state is in some doubt; see the notes after the results.", "structure": {"cell": {"a": 6.388, "c": 11.46}, "sites": [["Cs", "2b", 0, 0, 0], ["K", "2c", "1/3", "2/3", 0.25], ["Re", "2d", "2/3", "1/3", 0.25], ["F", "12i", 0.077, 0.4145, 0.6536]], "relaxed_in": "r²SCAN", "starting_structure": "a calculated one from the Alexandria database"}, "values": {"filled_shells": {"Cs 5p": {"electrons_per_atom": 6.0, "centre_eV": -7.67, "lower_mark_eV": -7.9, "upper_mark_eV": -6.2}, "K 3p": {"electrons_per_atom": 6.0, "centre_eV": -12.89, "lower_mark_eV": -12.9, "upper_mark_eV": -12.9}, "Re 5d": {"electrons_per_atom": 4.3, "centre_eV": -3.38, "lower_mark_eV": -6.9, "upper_mark_eV": 0.0}, "F 2p": {"electrons_per_atom": 5.6, "centre_eV": -5.0, "lower_mark_eV": -6.7, "upper_mark_eV": -4.0}}, "shares_within_0.3_eV_of_the_valence_band_top_percent": {"Re 5d": 68, "F 2p": 29, "the rest": 2}, "shares_within_0.3_eV_of_the_conduction_band_bottom_percent": {"Re 5d": 81, "F 2p": 17, "the rest": 2}, "shares_of_the_highest_filled_state_percent": {"Re 5d": 68, "F 2p": 30, "the rest": 2}, "shares_of_the_lowest_empty_state_percent": {"Re 5d": 80, "F 2p": 16, "the rest": 5}, "other_spins_edge_below_the_valence_band_top_eV": 3.83, "other_spins_edge_above_the_conduction_band_bottom_eV": 0.89, "top_and_bottom_have_opposite_spins": true}, "ground_state": {"method": "r²SCAN", "program": "our DFT code", "energy_above_hull_meV_per_atom": 43, "magnetic_order": "ferromagnetic", "kind_of_order_is_decided_in_this_method": false}, "notes_on_the_results": {"notes": ["The highest energy at which Cs 5p holds most of the states is −7.65 eV, and the next band begins 0.55 eV above that. The highest energy at which K 3p holds most of the states is −12.85 eV, and the next band begins 4.90 eV above that.", "The remaining notes are on the crystal's structure and ground state.", "The magnetic order is undecided, since the lowest states are too close to rank with confidence.", "Without a U, the gap in r²SCAN of a compound with moments on an open d shell can be several times too narrow."]}, "run_times": {"this_property": ["Our DFT code, r²SCAN single point with density of states (18 atoms, 75 k-points, 500-point k-mesh for the density of states, spin-polarised): 56 s on 16 vCPUs (Intel Xeon)."]}}